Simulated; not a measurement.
{"property": "adsorption energy", "adsorbate": "MgCp2", "adsorbate_name": "bis(cyclopentadienyl)magnesium", "adsorbate_formula": "C10H10Mg", "surface": "bare C54-TiSi₂(001)", "series": ["Adsorption of the compounds MCp2 on bare C54-TiSi₂(001), changing the central atom M", "Adsorption of MgCp2 on bare silicides and aluminides, changing the compound"], "definition": "The energy of the slab with one adsorbate, less those of the relaxed clean slab and the free adsorbate, so that a negative one means binding. It has no zero-point, thermal or spin–orbit term.", "method": "Plane-wave PAW DFT, with a dipole correction and Gaussian smearing of 0.2 eV, extrapolated to none. r²SCAN+rVV10 relaxed the slabs at a cutoff of 570 eV with a shifted 2×2 mesh, and their energies are single points with a Γ-centred 3×3 mesh. rev-vdW-DF2, vdW-DF2 and optB88-vdW each relaxed the lowest structure and its references again, with no search of its own (so a looser form may be lower in it) and with the slab scaled to its own lattice, at 510 eV (570 for vdW-DF2 and optB88-vdW). The free adsorbate is in a box, at Γ with 0.01 eV of smearing, relaxed from a conformer that the learned potential OrbMol chose. The DFT code's cutoffs are the middle of a smooth edge, and its single points have its search for lower electronic states. The slab's runs have no spin.", "slab": "The slab was cut from the bulk crystal, with 4 atomic layers. The lowest 2 are held at the bulk's places. Its cell has 32 Ti and 64 Si, and one adsorbate on one side, which is 0.64 per nm².", "search": "The learned potential PET-MAD with D3 and another learned potential proposed poses from 240 starts and 48 further moves. DFT took a few steps in 14 trials, and went on to relax 3. The search was for the whole molecule, and didn't look for its reactions, whose products may lie much lower. A further search with PET-MAD, from 80 more starts, let the molecule's ligands slip on its metal, and DFT's trials include its best whole poses. Starts were put in contact, so a barrier may lie between the gas and a structure here.", "known_errors": "This sort of face wasn't checked against measurements. On others r²SCAN+rVV10 mostly bound small adsorbates too strongly, with mean errors of 23% for atoms, radicals and CO on bare metals, 31% for other molecules there and 41% on bare conducting compounds. Against the RPA on its own structures, on Cu, Ru, Mo and TiN, r²SCAN+rVV10 bound molecules more strongly by 0.42 eV on average (44%, in 38 cases), and atoms and radicals by 0.45 eV (12%, in 17). rev-vdW-DF2 did so by 21% and 13%. In 70 random cases, two searches that were at least as thorough as this one differed by over 0.05 eV in five (by up to 1.2 eV, or about 50%), and in a sixth only one of them found a minimum with the molecule whole. So a lower structure is missed in a few per cent or more. In 25 cases, 1.3 to 2 times the area moved the energy by 0.02 eV on average (1%), and 0.19 at most. On ten metallic faces two more held layers moved CO's and O's energies by 0.06 eV on average (2%), and by 0.13 at most.", "notes": ["A ligand has slipped or loosened, so that 7 of the molecule's 10 Mg–C bonds are still near a normal length.", "This four-layer slab takes a slight (2×1) distortion, which is calculated and not a measured one.", "The energies here count from a higher, metastable form."], "doubts": ["Some of these results are doubtful; see the notes after them."], "adsorption_energy_eV": {"r²SCAN+rVV10": -1.47, "rev-vdW-DF2": -1.5, "vdW-DF2": null, "optB88-vdW": -1.57}, "why_null": {"vdW-DF2": "The slab doesn't keep its form in that functional, where atoms of the clean one moved by up to 1.0 Å."}, "agreement": "The 3 functionals agree on the sign. They span 0.10 eV, or 7% of r²SCAN+rVV10's value.", "in_r²SCAN+rVV10": {"geometry": {"about": "A bond here is a distance within 0.4 Å of the sum of two covalent radii, or 0.3 Å with H.", "binding": "2 of its C are each bonded to 1 Ti of the surface; its Mg is bonded to 2 Si and 1 Ti of the surface; 1 of its H is bonded to 1 Ti of the surface. Within the adsorbate 3 Mg–C bonds opened.", "bonds_to_the_surface": {"adsorbate C (which had bonds to 2 C, 1 H and 1 Mg) to surface Ti": {"ang": [2.4, 2.49], "bond_index_ICOBI": [0.26, 0.23]}, "adsorbate Mg (which had bonds to 10 C) to surface Ti": {"ang": [3.24], "bond_index_ICOBI": [0.05]}, "adsorbate H (which had bonds to 1 C) to surface Ti": {"ang": [2.2], "bond_index_ICOBI": [0.04]}, "adsorbate Mg (which had bonds to 10 C) to surface Si": {"ang": [2.87, 2.9], "bond_index_ICOBI": [0.16, 0.14]}}, "height_of_its_lowest_C_over_the_outermost_Si_and_Ti_ang": 2.5, "its_most_changed_bonds_free_and_adsorbed_ang": {"Mg–C": [[2.322, 3.298], [2.322, 3.024], [2.322, 2.96], [2.322, 2.537]], "C–C": [[1.418, 1.394], [1.418, 1.395], [1.418, 1.396], [1.418, 1.396]], "C–H": [[1.08, 1.095], [1.08, 1.091], [1.08, 1.081], [1.08, 1.08]]}, "largest_move_in_the_slab_but_for_H_ang": {"Ti": 0.17}, "shortest_distance_to_its_periodic_images_ang": 5.64}, "parts_of_the_energy_eV": {"straining_the_slab": 0.22, "straining_the_adsorbate": 1.91, "between_its_periodic_images_without_the_slab": 0.0, "joining_the_two_in_those_shapes": -3.6}, "rVV10's_term_within_the_whole_eV": -0.65, "bader_charges_e": {"net_on_the_adsorbate's_atoms": 0.03, "at_its_closest_bonds_before_and_after": {"adsorbate C (which had bonds to 2 C, 1 H and 1 Mg)": [-0.2, -0.28], "adsorbate H (which had bonds to 1 C)": [0.03, 0.0], "surface Ti": [1.23, 1.34], "adsorbate Mg (which had bonds to 10 C)": [1.71, 1.66]}}, "dipole_of_the_free_adsorbate_debye": 0.0, "work_function_clean_and_covered_eV": [3.84, 3.69], "d_band_centre_of_the_clean_site_from_the_fermi_level_eV": {"Ti": 0.96}, "other_relaxed_structures": [{"binding": "2 of its C are each bonded to 1 Ti of the surface; its Mg is bonded to 1 Si and 1 Ti of the surface. Within the adsorbate 3 Mg–C bonds opened. Within the slab 3 Si–Si bonds opened and 4 Si–Si bonds formed.", "closest_bonds": ["adsorbate C (which had bonds to 2 C, 1 H and 1 Mg) to surface Ti, 2.44 Å", "adsorbate Mg (which had bonds to 10 C) to surface Ti, 3.14 Å"], "energy_from_the_same_zero_eV": -1.4}], "structure": {"about": "In Å, from the slab's nearest atom, with z along the outward normal.", "cell_ang": [[12.547, 0.0, 0.0], [-1.763, 12.492, 0.0], [0.0, 0.0, 27.0]], "adsorbate": ["Mg 1.92 0.65 2.53", "C 0.25 0.90 4.33", "C 0.74 -0.44 4.37", "C 0.30 -1.11 3.22", "C -0.45 -0.18 2.44", "C -0.50 1.05 3.16", "H 0.42 1.65 5.08", "H 1.34 -0.88 5.16", "H 0.47 -2.15 2.97", "H -1.25 -0.49 1.75", "H -1.03 1.95 2.85", "C 4.90 0.39 3.00", "C 5.06 1.67 2.40", "C 4.13 2.55 3.02", "C 3.40 1.82 3.96", "C 3.87 0.47 3.94", "H 5.49 -0.49 2.78", "H 5.96 2.00 1.90", "H 4.04 3.61 2.83", "H 2.68 2.24 4.66", "H 3.57 -0.33 4.61"], "nearest_atoms_of_the_slab": ["Ti 0.00 0.00 0.00", "Ti 4.61 1.50 0.05", "Si -2.71 0.73 -0.16", "Si -1.71 -2.40 -0.16", "Si 7.32 0.77 -0.17", "Si 6.29 3.88 -0.16", "Si 1.87 1.96 -0.03", "Si 2.75 -0.47 -0.03", "Si 5.43 -1.20 -0.07", "Si -0.87 2.72 -0.05", "Si 3.74 3.96 -0.14", "Si 0.84 -2.48 -0.13", "Ti 8.94 3.14 -0.15", "Ti -4.37 -1.65 -0.14"]}}, "as_the_other_functionals_relaxed_it": {"rev-vdW-DF2": {"lattice_longer_by_percent": 0.6, "binding": "2 of its C are each bonded to 1 Ti of the surface; its Mg is bonded to 2 Si and 1 Ti of the surface. Within the adsorbate 3 Mg–C bonds opened.", "bond_from_its_C_to_Ti_ang": 2.4}, "optB88-vdW": {"lattice_longer_by_percent": 1.0, "binding": "2 of its C are each bonded to 1 Ti of the surface; its Mg is bonded to 2 Si and 1 Ti of the surface. Within the adsorbate 3 Mg–C bonds opened.", "bond_from_its_C_to_Ti_ang": 2.42}}, "orbital_levels_from_the_vacuum_eV": {"about": "An empty level within 1.2 eV of the vacuum is left out.", "r²SCAN+rVV10": {"free_adsorbate": {"highest_filled": -5.53}}}, "notes_on_the_results": {"doubts": ["It counts as whole, but has 3 Mg–C bonds stretched by over 18%, and so has gone part of the way to a reaction."]}, "runs_below": "They are those on the slab with its adsorbate, and any that ran out of memory. The references' had like inputs, and are left out with their warnings. The first steps were stopped after six on purpose, which the DFT code can call a failure.", "run_times": ["relaxations with a learned potential, and not DFT (117 atoms): 29 s on one shared H100.", "search for poses with the learned potential PET-MAD-S 1.6.0 and D3, 2 runs (117 atoms): 1,292 to 1,652 s each on 16 vCPUs (AMD EPYC).", "r²SCAN+rVV10 first steps from several poses in the DFT code, 4 runs (117 atoms): 482 to 2,048 s each on 8 vCPUs (AMD EPYC, Intel Xeon).", "r²SCAN+rVV10 relaxation, 3 runs (117 atoms): 625 to 2,093 s each on 8 vCPUs (Intel Xeon).", "r²SCAN+rVV10 single point, 2 runs (117 atoms): 211 to 360 s each on 16 vCPUs (AMD EPYC).", "rev-vdW-DF2 relaxation (117 atoms): 473 s on 8 vCPUs (Intel Xeon).", "rev-vdW-DF2 single point (117 atoms): 66 s on 16 vCPUs (AMD EPYC).", "vdW-DF2 relaxation (117 atoms): 917 s on 8 vCPUs (AMD EPYC).", "vdW-DF2 single point (117 atoms): 83 s on 16 vCPUs (AMD EPYC).", "optB88-vdW relaxation (117 atoms): 356 s on 8 vCPUs (AMD EPYC).", "optB88-vdW single point (117 atoms): 162 s on 16 vCPUs (AMD EPYC)."]}